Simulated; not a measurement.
{"formula": "Ca0.492Mg0.508O", "space_group": "Fm-3m", "property": "random alloy", "of": {"alloy": "Ca1-xMgxO", "x": 0.508}, "method": {"name": "r²SCAN on a special quasirandom cell of 130 atoms, at 0 K and without the entropy of mixing; the gap is HSE06's without spin–orbit coupling, self-consistent on one k-point, plus what a dense mesh adds in the end members, and with degenerate band edges averaged", "program": "The DFT code, and icet 4.0 for the arrangement", "known_error": "In our tests on four oxides of alkali or alkaline-earth metals to which it gave over 4 eV, HSE06 was 1.0 to 1.7 eV narrower than the measured band gap; in 15 alloys, mostly of tetrahedral semiconductors, its bowing was 0.2 eV off on average."}, "notes": ["The distances are means over each shared site's 6 nearest atoms.", "The formation energy is relative to fcc Ca, hcp Mg and O₂ molecules.", "Our list of phases has no other structure of this formula, so none was compared.", "In hindsight, the tests on four oxides probably overstate HSE06's error by about a fifth, since for Li₂O and CaO they set its indirect gap against a measured one that is probably direct. With its direct gaps for those two, HSE06 is about 0.8 to 1.35 eV too narrow."], "structure": {"cell": {"a": 4.526}, "sites": [[{"Ca": 0.492, "Mg": 0.508}, "4a", 0, 0, 0], ["O", "4b", 0.5, 0.5, 0.5]], "relaxed_in": "r²SCAN", "starting_structure": "one between the relaxed CaO and MgO, both begun in the structure of CaO, which is a measured one from the Crystallography Open Database"}, "values": {"band_gap_eV": 5.83, "band_gap_with_spin_orbit_eV": 5.82, "gap_type": "direct", "valence_top_at": "Γ", "conduction_bottom_at": "Γ", "bowing_at_this_x_eV": 2.39, "end_members_gaps_in_this_structure_eV": {"CaO": 5.31, "MgO": 6.54}, "mixing_energy_meV_per_atom": 108.0, "interaction_parameter_eV_per_shared_site": 0.864, "formation_energy_eV_per_atom": -2.986, "density_g_per_cm3": 3.44, "volume_Å3_per_atom": 11.59, "volume_above_vegards_law_percent": 2.1, "mean_nearest_neighbour_distances_Å": {"Ca–O": 2.32, "Mg–O": 2.21}}, "ground_state": {"method": "r²SCAN", "program": "dft", "energy_above_hull_meV_per_atom": 108}, "notes_on_the_results": {"notes": ["The bowing is of the gap at Γ, which is 6.31 eV in CaO and 6.54 in MgO.", "The structure is the supercell's average, in CaO's symmetry, and the atoms lie up to 0.22 Å from its sites. A learned potential took the relaxation's first steps, and DFT finished it."]}, "run_times": {"this_property": ["r²SCAN single point, 6 runs (2 atoms): from 3 s (7×7×7 k-mesh, spin-polarised) to 5 s (520 k-points) on 4 vCPUs, summing to 24 s.", "r²SCAN relaxation, 2 runs (2 atoms): 4 s (8×8×8 k-mesh, 5 steps) and 5 s (7×7×7 k-mesh, 4 steps) on 4 vCPUs.", "r²SCAN relaxation (130 atoms, 2×2×2 k-mesh, 4 steps): 75 s on 16 vCPUs (AMD EPYC).", "r²SCAN single point with band energies, 6 runs (2 atoms): from 2 s (7×7×7 k-mesh, bands at 73 k-points) to 4 s (65 k-points, bands at 2 k-points) on 4 vCPUs, summing to 20 s.", "r²SCAN single point with band energies (130 atoms, 1 k-point, bands at 1 k-point): 20 s on 16 vCPUs (AMD EPYC).", "The learned potential PET-MAD, first guess at the structure, which DFT may not use (2 atoms): 13 s on 4 vCPUs (AMD EPYC).", "The learned potential PET-MAD, relaxations of the shaken end members, with the choice of their supercell (130 atoms): 45 s on 4 vCPUs (AMD EPYC).", "HSE06 single point with band energies, 4 runs (2 atoms, bands at 2 k-points): from 4 s (7×7×7 k-mesh) to 6 s (65 k-points) on 16 vCPUs (AMD EPYC), summing to 20 s.", "icet and the learned potential PET-MAD, search for a special quasirandom structure, and its relaxation to start DFT from (130 atoms): 99 s on 4 vCPUs (AMD EPYC).", "r²SCAN+SOC single point with band energies, 2 runs (2 atoms, 65 k-points, bands at 2 k-points): 4 s each on 4 vCPUs (AMD EPYC).", "HSE06 single point with unfolded bands (130 atoms, 1 k-point, bands at 1 k-point): 16 min on 16 vCPUs (AMD EPYC).", "Together these used 5.0 vCPU-hours.", "Its runs, timed or not, include those on its pure end members."]}}